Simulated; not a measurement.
{"formula": "AsOF", "space_group": "P2_1", "property": "band gap", "method": {"name": "HSE06, without phonons or spin–orbit coupling, but for the values that name the coupling", "program": "dft", "known_error": "In our tests on crystals other than halides to which it gave 4 to 6 eV, HSE06 missed 14 measured band gaps by 0.4 eV on average, nearly always too narrow, and 28 edges of absorption by as much, either way."}, "notes": ["HSE06's band edges were sought on its k-mesh, at points where the ground state's bands lie at or near their edges, and where its own levels pointed to a narrower gap. So a place that symmetry doesn't fix is usually taken from those bands, and is only rough.", "Coordinates of k are in the reciprocal axes of the conventional cell."], "structure": {"cell": {"a": 4.091, "b": 4.363, "c": 5.549, "beta": 104.79}, "sites": [["As", "2a", 0.165, 0, 0.2008], ["O", "2a", 0.1936, 0.6926, 0.9973], ["F", "2a", 0.1056, 0.2955, 0.6533]], "relaxed_in": "r²SCAN+rVV10", "starting_structure": "a calculated one from the Alexandria database"}, "values": {"band_gap_eV": 5.43, "gap_type": "indirect", "valence_top_at": "near k = (0.4, 0, −0.25)", "conduction_bottom_at": "Γ", "least_direct_gap_eV": 5.67, "least_direct_gap_at": "Γ", "band_gap_with_spin_orbit_eV": 5.41}, "ground_state": {"method": "r²SCAN+rVV10", "program": "dft", "energy_above_hull_meV_per_atom": 10, "band_gap_eV": 4.51, "magnetic_order": "none"}, "notes_on_the_results": {"notes": ["The gap with spin–orbit coupling is HSE06's, less the 0.02 eV that the coupling takes from the gap in r²SCAN on this structure.", "The remaining notes are on the crystal's structure and ground state.", "The crystal's relaxation began in space group P1 with 6 atoms in the primitive cell, and ended within 0.03 Å of the higher symmetry of space group P2_1.", "The crystal lies 10 meV per atom above another structure of this formula, one from Alexandria in space group Cc."]}, "run_times": {"this_property": ["HSE06 single point with band energies (6 atoms, 75 k-points, bands at 6 k-points): 14 s on 16 vCPUs (Intel Xeon).", "r²SCAN single point, 2 runs (6 atoms): 8 s (96 k-points) and 19 s (420 k-points) on 4 vCPUs (AMD EPYC).", "r²SCAN single point with band energies, 2 runs (6 atoms, 96 k-points): 10 s (bands at 22 k-points) and 17 s (bands at 315 k-points) on 4 vCPUs (AMD EPYC).", "r²SCAN+SOC single point with band energies (6 atoms, 96 k-points, with a search for the band edges over many further k-points): 15 s on 16 vCPUs (AMD EPYC).", "Together these used 11 vCPU-minutes.", "Of these, the runs added for a study of the band edges with spin–orbit coupling (methods run: r²SCAN, r²SCAN+SOC) used 7.6 vCPU-minutes.", "A calculation may also rest on runs that weren't added for it."]}}